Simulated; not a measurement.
{"material": "amorphous Zn₃₀Sn₂₇Al₂₂Ga₂₁ oxide", "family": "amorphous oxide semiconductors", "design": {"base": "Zn", "second": "Ga", "second_percent": 21, "third": "Al", "third_percent": 22, "fourth": "Sn", "fourth_percent": 27}, "nominal_atomic_percent": {"Al": 8.85, "Ga": 8.45, "O": 59.76, "Sn": 10.87, "Zn": 12.07}, "method": "One cell of this glass, which learned potentials quenched from the melt and DFT then relaxed. One cell's values scatter about the glass's. Springs kept the hot anions from pairing. So fast a quench leaves more disorder than a real glass has, and the composition may really crystallise or unmix. VASP then calculated the cells in r²SCAN+rVV10 at one k-point, without spin. A cell counts as relaxed if no force is over 0.15 eV/Å. A learned potential proposes how the ions follow a strain or a field, and directions in which it slides are pinned. That can leave one cell's modulus a fifth too high. The moduli are Voigt's averages, an upper bound. Neighbours are counted within 1.32 times the cation's usual distance to its three nearest anions, and their means are over the cations. The mean bond length averages each kind of bond's median. The formation energy is from the elements' crystals and molecules, whose runs had their own cutoff and k-meshes, with no correction. The electrons' responses are plain r²SCAN's. ε∞ is from our DFT code, by perturbation theory on a 3×3×3 mesh, with the cells as VASP had relaxed them. The ions' part of κ is VASP's, with Born charges from a finite field at one k-point. The spectrum is VASP's, of independent electrons on a 3×3×3 mesh, with the empty bands raised by HSE06's shift. Tauc's line is fitted where α is 30,000 to 200,000 per cm, and no gap is given where it ends well below the cells' lowest transitions. The index is at 633 nm, from our DFT code's ε∞, with that spectrum's dispersion.", "check_against_measurements": {"summary": "Against measurements on dense films and bulk glasses of oxides and oxynitrides, this method's mean error, and its root-mean-square error in a change, were: density 1% low and 5% (45 cases); Young's modulus 18% low and 21% (29 cases); index 1% high and 3% (34 cases); dielectric constant κ 3% low and 37% (76 cases); Tauc gap 13% low and 23% (31 cases, and 1 with no value). Over amorphous materials of all sorts, they were 1% high and 2% for 50 bond lengths, and 1% high and 13% for 53 coordination numbers. No formation energy or thermal conductivity was compared. Those cases had ε∞ from VASP's finite field at one k-point, so the index and κ with our DFT code's ε∞ haven't been compared with measurements.", "properties": {"density": {"bar": "met", "least_change_taken_as_resolved": "12%"}, "Young's modulus": {"bar": "missed, with an error in a change of 21% (23% among films), against a bar of 11% and 64% for predicting no change", "least_change_taken_as_resolved": "26%"}, "refractive index": {"bar": "missed, with an error in a change of 4.1% among films, against a bar of 3.5% and 19% for predicting no change", "least_change_taken_as_resolved": "7%"}, "dielectric constant κ": {"bar": "missed, with an error in a change of 37% (45% among films), against a bar of 15% and 90% for predicting no change", "least_change_taken_as_resolved": "57%"}, "mean bond length": {"bar": "missed, with an error in a change of 2.7% among films, against a bar of 2% and 22% for predicting no change", "least_change_taken_as_resolved": "4%"}, "mean coordination number": {"bar": "missed, with an error in a change of 13% (15% among films), against a bar of 10% and 69% for predicting no change", "least_change_taken_as_resolved": "17%"}}}, "atoms_in_the_cell": {"Al": 8, "Ga": 8, "O": 58, "Sn": 11, "Zn": 12}, "density_g_per_cm3": 5.433, "youngs_modulus_gpa": 131.395, "mean_coordination": 4.974, "mean_bond_length_angstrom": 1.976, "formation_energy_ev_per_atom": -2.054, "static_dielectric_constant": 11.634, "refractive_index": 1.961, "bulk_modulus_gpa": 120.773, "shear_modulus_gpa": 49.821, "electronic_dielectric_constant": 3.723, "hse06_gap_between_levels_at_gamma_ev": 3.067, "failures": [], "structure_from_the_learned_potential": {"cubic_cell_side_angstrom": 10.551, "positions_angstrom": {"Al": [[6.398, 7.501, 1.394], [8.742, 0.567, 2.246], [3.908, 0.333, 8.706], [1.279, 3.528, 5.205], [3.716, 7.462, 8.367], [6.048, 2.99, 5.189], [7.365, 3.882, 10.314], [9.147, 8.377, 10.531]], "Ga": [[1.007, 7.774, 5.82], [9.295, 2.178, 4.89], [6.127, 1.47, 0.799], [6.403, 5.378, 7.269], [2.589, 2.209, 2.385], [3.403, 9.192, 6.329], [8.825, 0.896, 9.439], [4.218, 9.68, 0.668]], "O": [[9.214, 2.031, 3.095], [8.16, 5.542, 6.523], [0.024, 4.186, 8.719], [4.329, 9.903, 2.478], [2.596, 7.663, 2.024], [0.101, 6.259, 6.589], [2.394, 4.111, 9.756], [1.205, 2.47, 1.047], [3.096, 4.337, 2.17], [4.788, 6.084, 8.013], [0.185, 9.055, 6.967], [2.283, 2.303, 4.298], [0.252, 8.945, 0.289], [2.757, 4.171, 6.182], [7.55, 2.117, 5.452], [7.234, 10.015, 4.661], [9.387, 7.245, 9.159], [3.808, 2.093, 8.179], [0.248, 7.164, 4.102], [4.959, 1.595, 5.072], [9.748, 9.847, 2.858], [1.364, 2.318, 6.761], [5.851, 0.616, 7.73], [4.76, 9.065, 5.156], [2.714, 7.499, 6.848], [7.487, 4.985, 8.889], [5.405, 4.018, 10.237], [6.261, 5.701, 1.686], [5.757, 3.696, 6.78], [0.741, 5.864, 1.153], [10.397, 0.725, 5.23], [2.972, 6.912, 9.789], [5.472, 8.346, 0.171], [8.908, 0.763, 7.513], [8.245, 9.619, 9.593], [7.256, 8.854, 7.192], [9.459, 0.902, 0.66], [3.239, 6.465, 4.254], [8.102, 7.182, 4.419], [2.77, 10.298, 10.134], [4.333, 9.105, 8.2], [8.296, 4.73, 3.69], [4.444, 2.067, 1.815], [5.624, 4.091, 3.855], [0.8, 4.644, 3.893], [6.893, 3.107, 1.429], [10.063, 3.65, 5.66], [2.103, 9.083, 4.793], [5.775, 6.302, 5.62], [7.342, 2.133, 9.657], [0.286, 0.875, 9.106], [1.846, 0.41, 2.252], [5.19, 0.385, 10.157], [5.737, 7.68, 3.068], [8.148, 7.811, 1.315], [2.681, 0.163, 7.054], [9.094, 4.125, 0.419], [6.998, 0.379, 1.995]], "Sn": [[0.924, 0.373, 0.453], [0.452, 0.513, 7.125], [3.346, 2.024, 6.164], [5.05, 4.006, 1.788], [3.755, 8.299, 3.543], [7.264, 0.298, 6.429], [0.598, 4.143, 0.13], [9.619, 5.599, 4.924], [9.326, 5.555, 8.128], [6.614, 5.893, 3.788], [1.891, 5.907, 2.841]], "Zn": [[6.62, 8.212, 5.431], [6.302, 9.384, 9.014], [3.836, 5.795, 5.972], [5.749, 2.519, 8.395], [1.884, 3.755, 8.01], [9.133, 8.14, 3.137], [5.765, 0.112, 3.579], [1.575, 7.562, 0.297], [9.053, 8.66, 7.8], [0.836, 10.342, 3.789], [3.961, 5.162, 9.673], [8.703, 3.613, 2.202]]}}, "structure_relaxed_by_dft": {"cubic_cell_side_angstrom": 10.504, "positions_angstrom": {"Al": [[6.363, 7.444, 1.366], [8.711, 0.542, 2.254], [3.935, 0.361, 8.63], [1.262, 3.504, 5.199], [3.708, 7.438, 8.329], [6.009, 2.998, 5.16], [7.35, 3.855, 10.274], [9.104, 8.325, 10.471]], "Ga": [[1.03, 7.729, 5.797], [9.241, 2.151, 4.905], [6.125, 1.443, 0.779], [6.389, 5.378, 7.242], [2.575, 2.188, 2.379], [3.419, 9.155, 6.297], [8.786, 0.9, 9.402], [4.167, 9.63, 0.644]], "O": [[9.177, 2.001, 3.105], [8.137, 5.542, 6.492], [0.033, 4.115, 8.684], [4.326, 9.865, 2.448], [2.6, 7.626, 1.993], [0.13, 6.214, 6.56], [2.394, 4.129, 9.772], [1.181, 2.455, 1.062], [3.075, 4.316, 2.169], [4.809, 6.088, 8.021], [0.204, 9.005, 6.949], [2.26, 2.276, 4.276], [0.241, 8.915, 0.269], [2.747, 4.146, 6.153], [7.499, 2.142, 5.478], [7.232, 10.015, 4.66], [9.347, 7.202, 9.099], [3.695, 2.147, 8.167], [0.275, 7.117, 4.066], [4.932, 1.6, 4.992], [9.729, 9.78, 2.84], [1.346, 2.304, 6.718], [5.672, 0.72, 7.626], [4.771, 9.058, 5.107], [2.727, 7.453, 6.809], [7.472, 4.951, 8.852], [5.387, 3.963, 10.158], [6.218, 5.657, 1.653], [5.682, 3.711, 6.74], [0.709, 5.856, 1.164], [10.357, 0.703, 5.213], [2.945, 6.9, 9.743], [5.424, 8.268, 0.148], [8.849, 0.743, 7.479], [8.197, 9.571, 9.558], [7.178, 8.832, 7.187], [9.418, 0.899, 0.67], [3.241, 6.438, 4.227], [8.087, 7.15, 4.387], [2.753, 10.277, 10.053], [4.328, 9.073, 8.152], [8.236, 4.688, 3.698], [4.421, 2.037, 1.791], [5.571, 4.087, 3.833], [0.782, 4.6, 3.87], [6.863, 3.09, 1.433], [10.005, 3.642, 5.663], [2.113, 9.044, 4.762], [5.753, 6.297, 5.593], [7.305, 2.118, 9.613], [0.289, 0.906, 9.062], [1.868, 0.376, 2.224], [5.19, 0.356, 10.09], [5.714, 7.637, 3.037], [8.111, 7.74, 1.293], [2.685, 0.174, 7.007], [9.052, 4.117, 0.435], [6.977, 0.357, 1.992]], "Sn": [[0.925, 0.376, 0.443], [0.463, 0.506, 7.102], [3.342, 2.021, 6.122], [5.018, 3.969, 1.778], [3.743, 8.276, 3.514], [7.166, 0.323, 6.439], [0.591, 4.129, 0.148], [9.579, 5.573, 4.901], [9.319, 5.503, 8.086], [6.577, 5.875, 3.768], [1.874, 5.89, 2.837]], "Zn": [[6.621, 8.201, 5.383], [6.266, 9.251, 9.02], [3.834, 5.746, 5.944], [5.637, 2.612, 8.415], [1.94, 3.636, 8.038], [9.13, 8.066, 3.082], [5.73, 0.148, 3.579], [1.545, 7.53, 0.29], [9.003, 8.633, 7.743], [0.851, 10.303, 3.774], [3.959, 5.178, 9.662], [8.667, 3.577, 2.213]]}}, "run_times": ["r²SCAN response to a field in our DFT code, 4 runs (97 to 102 atoms): 27 to 33 s each on one H100."]}